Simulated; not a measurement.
{"formula": "HfZrTiNi2Pd2As4", "space_group": "Pm", "property": "band gap", "method": {"name": "HSE06, without phonons or spin–orbit coupling, but for the values that name the coupling", "program": "dft", "known_error": "In our tests HSE06 closed several narrow gaps, of up to 0.3 eV, and an optical one of 0.75 eV. A zero can also be false where the real crystal has a lower symmetry."}, "values": {"band_gap_eV": 0.0, "band_gap_with_spin_orbit_eV": 0.0}, "structure": {"cell": {"a": 6.417, "b": 3.797, "c": 7.49, "beta": 91.5}, "sites": [["Hf", "1a", 0, 0, 0], ["Zr", "1b", 0.0722, 0.5, 0.3804], ["Ti", "1b", 0.5687, 0.5, 0.4973], ["Ni", "1a", 0.3883, 0, 0.2512], ["Ni", "1a", 0.9059, 0, 0.6321], ["Pd", "1b", 0.1741, 0.5, 0.7557], ["Pd", "1b", 0.6884, 0.5, 0.1113], ["As", "1a", 0.3074, 0, 0.5641], ["As", "1a", 0.7704, 0, 0.3291], ["As", "1b", 0.2971, 0.5, 0.0762], ["As", "1b", 0.7676, 0.5, 0.7874]], "relaxed_in": "r²SCAN", "starting_structure": "a calculated one from the Open Quantum Materials Database"}, "ground_state": {"method": "r²SCAN", "program": "dft", "energy_above_hull_meV_per_atom": 21, "band_gap_eV": 0.0, "band_gap_with_spin_orbit_eV": 0.0, "magnetic_order": "none"}, "notes_on_the_results": {"notes": ["The valence and conduction bands overlap, by at least 0.31 eV.", "When HSE06 is made self-consistent with spin–orbit coupling, any gap is still under 0.05 eV."]}, "run_times": {"this_property": ["HSE06 single point with band energies (11 atoms, 105 k-points, bands at 15 k-points): 34 s on 16 vCPUs (AMD EPYC).", "HSE06+SOC single point with band energies (11 atoms, 105 k-points, bands at 2 k-points): 6.5 min on 32 vCPUs (Intel Xeon).", "Together these used 3.6 vCPU-hours."]}}